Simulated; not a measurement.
{"formula": "Sr2ZrTcO6", "space_group": "P4/mmm", "property": "band gap", "method": {"name": "HSE06, without phonons or spin–orbit coupling", "program": "dft", "known_error": "In our one test on a magnet of a 4d or 5d metal HSE06's gap was about 2 eV wider than the measured one, and in 44 magnetic insulators of 3d metals it missed by 0.7 eV on average."}, "notes": ["Whether the gap is direct is judged in the zone of the magnetic cell, which is twice as large as the crystal's primitive cell and folds its bands.", "Excitations within a partly filled d shell can absorb light far below this gap.", "The remaining notes are on the crystal's structure and ground state.", "r²SCAN can choose the wrong magnetic order, or give one to a crystal that really has none."], "structure": {"cell": {"a": 4.055, "c": 8.129}, "sites": [["Sr", "2g", 0, 0, 0.259], ["Zr", "1c", 0.5, 0.5, 0], ["Tc", "1d", 0.5, 0.5, 0.5], ["O", "2e", 0, 0.5, 0.5], ["O", "2f", 0, 0.5, 0], ["O", "2h", 0.5, 0.5, 0.2563]], "relaxed_in": "r²SCAN", "starting_structure": "a calculated one from the Alexandria database"}, "values": {"band_gap_eV": 2.81, "gap_type": "indirect", "least_direct_gap_eV": 3.08}, "ground_state": {"method": "r²SCAN", "program": "dft", "energy_above_hull_meV_per_atom": 41, "band_gap_eV": 1.51, "magnetic_order": "antiferromagnetic"}, "run_times": {"this_property": ["HSE06 single point with band energies (20 atoms, 32 k-points, bands at 1 k-point, spin-polarised): 34 s on 16 vCPUs (Intel Xeon)."]}}